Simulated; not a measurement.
{"formula": "Sr2Zn5Si", "space_group": "Cmcm", "property": "orbital make-up of the electronic states", "method": {"name": "r²SCAN, with Löwdin's projections of the states", "program": "our DFT code", "known_error": "In our tests on 61 crystals, our DFT code and VASP agreed within 0.05 eV on a centre and 1 point on a share nine times in ten, but another choice of orbitals often changes a share by 10 to 60% of itself, and typically moves a centre by 0.1 eV, or by 0.3 for an early metal's d and 0.7 for a metal's p."}, "notes": ["Our DFT code projects the states on free atoms' orbitals, made orthogonal by Löwdin's method, and our own script averages over energy, so counts and shares are approximate.", "A shell's centre is the mean energy of the middle 80% of its filled states, over all its element's atoms, and its marks are the means around their 10% and 90% points. Its count includes its share of the bonds, so a formally empty shell has one too.", "In our tests against measurement (in arXiv:1505.05245 and arXiv:2007.11150), r²SCAN put the d states of Zn and Cd 1.6 to 3.2 eV too high.", "Energies are from the Fermi level, and states are counted down to −17 eV. A shell may have gaps between its marks, so its centre is a mean and needn't be a level. Weight in a distant band can pull a mark far out, and the centre too.", "Densities of states are of both spins, and are converged to about 5%, except beside narrow peaks and in dips. Those at the Fermi level are averaged over about 0.1 eV, so beside a steep edge they take in its tail.", "The empty d shell of Sr is projected on for the shares, and not for the counts.", "The d shell of Sr is wide enough to take in part of the neighbours' states, so its weight at the Fermi level can be too high."], "caution": "Some of these results are doubtful; see the notes after them.", "structure": {"cell": {"a": 4.593, "b": 16.314, "c": 8.945}, "sites": [["Sr", "4a", 0, 0, 0], ["Sr", "4c", 0, 0.2047, 0.25], ["Zn", "4c", 0, 0.4088, 0.25], ["Zn", "8f", 0, 0.1848, 0.6086], ["Zn", "8f", 0, 0.3505, 0.5184], ["Si", "4c", 0, 0.5622, 0.25]], "relaxed_in": "r²SCAN", "starting_structure": "a calculated one from the Alexandria database"}, "values": {"filled_shells": {"Zn 3d": {"electrons_per_atom": 10.0, "centre_eV": -7.35, "lower_mark_eV": -7.7, "upper_mark_eV": -6.9}, "Si 3p": {"electrons_per_atom": 4.1, "centre_eV": -1.9, "lower_mark_eV": -4.7, "upper_mark_eV": -0.5}}, "states_at_the_fermi_level_per_eV_per_atom": 0.59, "mean_states_per_eV_per_atom_in_ranges_from_the_fermi_level": {"−1.5 to 0 eV": 0.47, "−0.3 to 0 eV": 0.56, "0 to 0.3 eV": 0.49, "0 to 1.5 eV": 0.31}, "shares_at_the_fermi_level_percent": {"Sr 4d": 38, "Si 3p": 14, "Zn 3d": 1, "the rest": 47}, "states_at_the_fermi_level_per_eV_per_atom_of_its_element": {"Sr 4d": 0.88, "Zn 3d": 0.01, "Si 3p": 0.65}}, "ground_state": {"method": "r²SCAN", "program": "our DFT code", "energy_above_hull_meV_per_atom": 72, "magnetic_order": "ferromagnetic", "kind_of_order_is_decided_in_this_method": false}, "notes_on_the_results": {"notes": ["Within 1.5 eV of the Fermi level the density of states, per eV and atom and averaged over about 0.1 eV, is highest (0.59) at the Fermi level. It stays above half of that from −1.98 to +0.33 eV, which reaches beyond those 1.5 eV. Within 1.5 eV of the Fermi level it is lowest (0.21) at the upper end of that range.", "The rest of the states lies in shells that aren't named, such as most elements' outer s, or in no orbital, as between the atoms. At the Fermi level it is so large that the named shells are a poor description. Most metals' empty p shells aren't projected on, so their neighbours' counts and shares take in part of that weight.", "The remaining notes are on the crystal's structure and ground state.", "The magnetic order is undecided, since no order with opposed spins was tried. DFT often gives a metal weak moments that the real one lacks, so this one's may not be real."]}, "run_times": {"this_property": ["Our DFT code, r²SCAN single point with density of states, 4 runs (16 atoms, 1,800-point k-mesh for the density of states, spin-polarised): from 2.1 min (256 k-points) to 9.3 min (864 k-points) on 16 vCPUs, summing to 22 min.", "Of these, the runs added for the analysis of the shells (methods run: r²SCAN) used 1.9 vCPU-hours.", "Of these, the runs added for the analysis of the Fermi level (methods run: r²SCAN) used 4.0 vCPU-hours.", "A calculation may also rest on runs that weren't added for it."]}}